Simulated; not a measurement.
{"formula": "Mn3(BO3)2", "space_group": "Pnnm", "property": "band gap", "method": {"name": "HSE06, without phonons or spin–orbit coupling", "program": "dft", "known_error": "We have no test on such salts of divalent manganese, and in our tests on ten ionic halides without moments, to which it gave 4 to 6 eV, HSE06 was 1.1 to 2.6 eV narrower than the measured band gap."}, "notes": ["HSE06's band edges were sought on its k-mesh, at points where the ground state's bands lie at or near their edges, and where its own levels pointed to a narrower gap. So a place that symmetry doesn't fix is usually taken from those bands, and is only rough.", "Excitations within a partly filled d shell can absorb light far below this gap.", "Coordinates of k are in the reciprocal axes of the conventional cell.", "The remaining notes are on the crystal's structure and ground state.", "A non-collinear magnetic order, of which none was calculated, may be lower.", "r²SCAN+U can choose the wrong magnetic order, or give one to a crystal that really has none."], "caution": "The crystal's structure or ground state is in some doubt; see the notes after the results.", "values": {"band_gap_eV": 4.2, "gap_type": "indirect", "valence_top_at": "near k = (0, 0.25, 0)", "conduction_bottom_at": "Γ", "least_direct_gap_eV": 4.24, "least_direct_gap_at": "Γ", "sizes_of_the_largest_moments_within_atomic_spheres_μB": {"Mn": 4.26}}, "structure": {"cell": {"a": 4.653, "b": 5.694, "c": 8.73}, "sites": [["Mn", "2a", 0, 0, 0], ["Mn", "4f", 0, 0.5, 0.1885], ["B", "4g", 0.4614, 0.2575, 0], ["O", "4g", 0.253, 0.6817, 0], ["O", "8h", 0.1886, 0.7129, 0.3653]], "relaxed_in": "r²SCAN+U (U = 1.7 eV on Mn)", "starting_structure": "a measured one from the Crystallography Open Database"}, "ground_state": {"method": "r²SCAN+U", "program": "dft", "energy_above_hull_meV_per_atom": 0, "band_gap_eV": 3.2, "magnetic_order": "antiferromagnetic", "kind_of_order_is_decided_in_this_method": false}, "notes_on_the_results": {"notes": ["At their nearest, the two edges' k-points lie 0.28 Å⁻¹ apart.", "The remaining notes are on the crystal's structure and ground state.", "The magnetic order is undecided, since the lowest states are too close to rank with confidence.", "The gap depends on the order: in r²SCAN+U and on the same k-points, another state, with a net moment of 5.0 μB per formula unit, has a gap that is 0.17 eV narrower."]}, "run_times": {"this_property": ["HSE06 single point with band energies (22 atoms, 24 k-points, bands at 2 k-points, spin-polarised): 1.9 min on 16 vCPUs (AMD EPYC)."]}}